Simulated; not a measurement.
{"formula": "Ba2ZnAl4Ge3", "space_group": "P-4m2", "property": "optical response and colour of a metal", "method": {"name": "r²SCAN", "program": "dft", "known_error": "In our tests on 21 metals, its reflectance near 633 nm missed the measured one by 4 percentage points in the median, but by 19 to 28 in copper, TiN and AuAl₂, and in an earlier test by 38 in VN."}, "notes": ["The spectrum is that of independent particles, without local fields or spin–orbit coupling. The free electrons' damping isn't calculated, but taken as 0.1 eV. The transitions between bands are smeared by 0.1 eV, and their lifetimes, which would smooth peaks and dips, are left out.", "A reflectance is a flat surface's at normal incidence, and the colour is that of its mirror reflection in daylight. They and ε are means over polarisations. The film is free-standing and has that mean ε, and the sunlight is AM1.5G. The sphere is far smaller than the wavelength, and a value for a range is a mean over photon energy. The dip is the lowest clear local minimum from 390 to 750 nm, and its place is only rough.", "The lowest plasmon is taken as the first energy at which ε₁ rises through zero with an ε₂ under 2, or under 5 if that zero is sharp. The strongest peak of energy loss can lie far higher. Over 8 eV ε₁ often grazes zero, so the plasmon can be many eV wide, and another zero could have counted. Its energy hasn't been tested against measurement."], "structure": {"cell": {"a": 4.67, "c": 10.414}, "sites": [["Ba", "2g", 0, 0.5, 0.2416], ["Zn", "1a", 0, 0, 0], ["Al", "1c", 0.5, 0.5, 0.5], ["Al", "1d", 0, 0, 0.5], ["Al", "2g", 0, 0.5, 0.8804], ["Ge", "1b", 0.5, 0.5, 0], ["Ge", "2g", 0, 0.5, 0.6231]], "relaxed_in": "r²SCAN", "starting_structure": "a calculated one from the Alexandria database"}, "values": {"unscreened_plasma_energy_of_free_electrons_eV": 4.5, "least_unscreened_plasma_energy_over_polarisations_eV": 1.39, "polarisation_of_plasmon_and_onset": "across c", "lowest_plasmon_eV": 12.55, "interband_onset_eV": null, "reflectance_percent": {"450 nm": 54, "550 nm": 57, "633 nm": 56, "650 nm": 57}, "permittivity_at_633_nm": {"ε1": 0.36, "ε2": 23}, "dip_in_reflectance": {"wavelength_nm": 450, "reflectance_percent": 54}, "interband_ε2": {"0.5 eV": 36, "0.75 eV": 35, "1 eV": 30, "1.25 eV": 29, "1.5 eV": 24, "2 eV": 22, "3 eV": 19, "5 eV": 6.1}, "colour_CIELAB": {"L*": 80, "a*": -1, "b*": 2, "C*": 2}, "sunlight_absorbed_by_an_opaque_piece_percent": 40, "daylight_through_a_10_nm_film_percent": 21, "width_of_hyperbolic_range_eV": 0.26, "absorption_of_a_small_sphere_in_water_um2_per_um3": {"400 to 700 nm": 13, "700 to 1350 nm": 4.5}, "mean_interband_ε2_from_800_to_2500_nm": 30}, "ground_state": {"method": "r²SCAN", "program": "dft", "energy_above_hull_meV_per_atom": 92, "magnetic_order": "none"}, "notes_on_the_results": {"notes": ["The free electrons' plasma energy is 4.50 eV (5.4 across c and 1.4 along c). The plasmon is given for light polarised across c, where the crystal conducts best. With the transitions between bands, the lowest plasmon lies at 12.55 eV, where that polarisation's ε₁ rises through zero and ε₂, with the free electrons' part, is 0.32.", "For light polarised across c, the ε₂ of the transitions between bands is already over 1 at 0.3 eV, the lowest energy that is looked at, so no onset is given. A clear window, in which it stays under 1 just above the plasmon, is looked for only where the plasmon lies under 5 eV.", "At 633 nm, by axis, ε is −2.7 + 21i across c and 6.6 + 25i along c. Depending on the polarisation, it reflects 57% across c and 54% along c, a contrast of 4 points by the unrounded values.", "The absorption of a small sphere of it in water has no strong, clear peak between 0.5 and 5 eV, but rises to 75 μm² per μm³ by 5 eV. The sphere's plasmon needs ε₁ near −3.5 and a small ε₂.", "From 0.31 eV to 0.57 eV the crystal is hyperbolic: ε₁ is negative for one polarisation and positive for another, and in both larger in size than ε₂. The loss matters least at 0.44 eV, where ε is −109 + 79i across c and 30 + 22i along c. Its lower end is set by the positive ε₁, and just beyond it ε is 23 + 24i along c. Its upper end is set by the negative ε₁, and just beyond it ε is −56 + 56i across c."]}, "run_times": {"this_property": ["r²SCAN single point with independent-particle optics (10 atoms, 294 k-points, 147-point k-mesh for the optics, 119 bands, k·p interpolation between the k-points): 64 s on 4 vCPUs (AMD EPYC)."]}}